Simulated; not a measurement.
{"formula": "CaAu3Ga2", "space_group": "C2/m", "property": "Bader charges", "method": {"name": "r²SCAN, with Bader's analysis of the density", "program": "our DFT code", "known_error": "In our tests on over 100 crystals, our DFT code's and VASP's mean charges of an element differed by 0.01 e in the median, and by about 0.3 e at most, in perchlorates, where our DFT code's match a calculation with all the electrons."}, "notes": ["Sites are numbered by element in the order of the structure's list, and are given only where an element's atoms differ by 0.05 e or more.", "A Bader charge is not an oxidation state: in a salt it's usually smaller, and in an alloy it also counts how the atoms share the space.", "Our own script averages the atoms' charges, and gives any maximum of the density on a bond between two like atoms of a non-metal or metalloid to those atoms.", "Electrons between the atoms, as in an electride, count as an atom's unless the density has a maximum there.", "The values leave out spin–orbit coupling."], "structure": {"cell": {"a": 17.074, "b": 4.221, "c": 10.336, "beta": 107.08}, "sites": [["Ca", "2a", 0, 0, 0], ["Ca", "4i", 0.1541, 0, 0.6958], ["Au", "2d", 0, 0.5, 0.5], ["Au", "4i", 0.044, 0, 0.3174], ["Au", "4i", 0.2218, 0, 0.3869], ["Au", "4i", 0.3292, 0, 0.0475], ["Au", "4i", 0.3813, 0, 0.8155], ["Ga", "4i", 0.2028, 0, 0.1287], ["Ga", "4i", 0.3628, 0, 0.5505], ["Ga", "4i", 0.4645, 0, 0.2286]], "relaxed_in": "r²SCAN", "starting_structure": "a calculated one from the Alexandria database"}, "values": {"mean_charges_e": {"Ca": 1.47, "Au": -0.78, "Ga": 0.43}, "charges_of_unlike_sites_e": {"Au1": -0.8, "Au2": -0.73, "Au3": -0.76, "Au4": -0.88, "Au5": -0.72, "Ga1": 0.46, "Ga2": 0.48, "Ga3": 0.35}, "mean_basin_volumes_Å3": {"Ca": 14.3, "Au": 24.4, "Ga": 15.6}}, "ground_state": {"method": "r²SCAN", "program": "our DFT code", "energy_above_hull_meV_per_atom": 22, "magnetic_order": "none"}, "run_times": {"this_property": ["Our DFT code, r²SCAN single point with Bader charges (18 atoms, 288 k-points): 47 s on 16 vCPUs (Intel Xeon)."]}}